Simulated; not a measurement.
{"guest": "Cl", "face": "tetragonal MoSi₂(112)", "about": "Cl on the face and between the atoms under it. That bears on whether it gathers at the face of a growing film of MoSi2, or is buried in it. The face was cut from the crystal with a = 3.22, c = 7.87 Å, with Si outermost. Its outer atoms shift off their symmetric places, in patterns that lie within 0.02 eV a cell of one another.", "coverage": "1 Cl atom in the cell, or 1.2 on each nm²", "method": "Plane-wave PAW DFT in VASP 6.6.1, with its usual datasets at 450 eV. rev-vdW-DF2 made the structures, from the proposals of the learned potential PET-MAD. RPBE, BEEF-vdW and r²SCAN+rVV10 are single points on those, with all lengths scaled to each one's own lattice. The face is an ideal one, in a small cell with no other defect, and energies are electronic unless they say otherwise. The slab is Mo20Si48, 10.3 Å thick with its lowest 20 atoms held, in a cell of 0.83 nm² by 24 Å. Its k-mesh is 3×2 shifted for structures and 4×4 shifted for energies, which are extrapolated from a Gaussian smearing of 0.2 eV, and have a dipole correction. The slab's runs have no spin, and each state was tested for a magnet from one start in rev-vdW-DF2. As the clean slab relaxed, an atom moved by 0.34 Å from the ideal cut. Against rev-vdW-DF2's, lengths are +0.5% in RPBE, +0.0% in BEEF-vdW, -0.5% in r²SCAN+rVV10. A depth is measured from the surface that a ball of radius 4 Å traces as it rolls over the film's nuclei. An atom is on the face where that is negative, shallow down to 2.15 Å, and deep from there to 4.3 Å.", "search": "PET-MAD relaxed 224 starts of the atom, on the face and under it, and found 10 minima that leave the other atoms on their sites. DFT relaxed the lowest few of each zone, and also started in up to three shallow holes where PET-MAD has no minimum. A zone's state is the lowest that ended there. Any structure in which whole planes of the film had slid was set aside, even if lower, since these values are for the unfaulted film. PET-MAD then tried 96 bands between near minima, and 48 pushes of the atom. A top is the highest saddle that DFT converged on the lowest route that was found between two states, and was followed down on both sides. A route may begin at any site on the face whose depth is less than −0.8 Å, since moves along the face are taken to be easier. A lower state or route may exist, and a hop this near the face needn't have the bulk's barrier. Last, as a test, each buried state with a film atom over 0.6 Å off its clean site was shaken at random, by about 0.08 Å an atom, and relaxed again. One such shake can miss an unstable state.", "known_errors": ["Our check against measurements, mostly quoted ones, had only lone atoms in pure metals, with no halogen and only two on a lattice site. It added the interstitials' zero-point energies. For the deepest H's energy against the enthalpy of solution in the bulk, in 14 cases (H), rev-vdW-DF2 was off by a mean 0.11 eV (24% of their mean size), and by 21% in the changes between them, which met our mark. The first figure is 42% in RPBE, 52% in BEEF-vdW and 23% in r²SCAN+rVV10. For the face's state against the deepest, beside the enthalpy of segregation, in 15 cases (C, S, Si and H), rev-vdW-DF2 was off by a mean 0.29 eV (23% of their mean size), and by 56% in the changes between them, which missed our mark. The first figure is 25% in RPBE, 25% in BEEF-vdW and 30% in r²SCAN+rVV10. Those on a lattice site were off by 0.70 eV (50%) and 0.75 eV (79%), against measurements that we had marked beforehand as weak.", "For the barriers against measured ones, most of which are of diffusion in the bulk and were set beside the inner hop's, in 15 cases (C, H, N and O), rev-vdW-DF2 was off by a mean 0.24 eV (18% of their mean size), and by 34% in the changes between them, which missed our mark. The first figure is 17% in RPBE, 19% in BEEF-vdW and 19% in r²SCAN+rVV10.", "In random samples, the differences between a case's states and tops moved by a mean 0.01 eV (1% of their mean size) and at most 0.10 eV, in 174 cases, with two more k-points each way in rev-vdW-DF2. Lone atoms' formation energies then moved by a mean 0.01 eV (1% of their mean size) and at most 0.14 eV, in 171 cases. The Bader charges' grid wasn't tested.", "Our DFT code, a second code with its own datasets, differed on the energies between states and tops by a mean 0.02 eV (1% of their mean size) and at most 0.14 eV, in 122 cases, and in r²SCAN+rVV10 by a mean 0.02 eV (1% of their mean size) and at most 0.15 eV, in 122 cases. It didn't repeat the formation energies.", "On lattice sites, a larger slab moved those differences in rev-vdW-DF2 by a mean 0.11 eV (13% of their mean size) and at most 0.53 eV, in 18 cases, and the formation energies by a mean 0.09 eV (5% of their mean size) and at most 0.59 eV, in 20 cases.", "Between the atoms, a larger slab moved those differences in rev-vdW-DF2 by a mean 0.08 eV (4% of their mean size) and at most 0.37 eV, in 9 cases, and the formation energies by a mean 0.05 eV (4% of their mean size) and at most 0.20 eV, in 9 cases.", "With three times the starts, on the same potential, 1 of 119 states and 1 of 15 tops were new or over 0.05 eV lower."], "states": {"on the face": {"formation_energy_eV": {"from": "HCl less ½ H2, in the gas", "rev-vdW-DF2": -1.52, "RPBE": -1.24, "BEEF-vdW": -1.48, "r²SCAN+rVV10": -1.6, "range": "0.36 eV, 25% of their mean size", "signs": "agree"}, "in_rev-vdW-DF2": {"depth_Å": -2.1, "height_over_the_clean_face's_outermost_atoms_Å": 2.23, "nearest_neighbours_Å": {"Si": [2.11]}, "bader_charge_e": -0.72, "largest_move_of_a_film_atom_Å": 0.12, "strain_energy_of_the_film_without_its_guests_on_the_structures_mesh_eV": 0.06, "wavenumbers_cm-1": "48 74 312", "it_and_its_neighbours_Å": "Cl 0.00 0.00 2.23; Si -0.07 0.01 0.12"}}, "shallow": {"formation_energy_eV": {"from": "HCl less ½ H2, in the gas", "rev-vdW-DF2": 6.61, "RPBE": 7.39, "BEEF-vdW": 7.18, "r²SCAN+rVV10": 7.3, "range": "0.78 eV, 11% of their mean size", "signs": "agree"}, "energy_over_that_on_the_face_eV": {"rev-vdW-DF2": 8.12, "RPBE": 8.64, "BEEF-vdW": 8.66, "r²SCAN+rVV10": 8.9, "range": "0.78 eV, 9% of their mean size", "signs": "agree"}, "in_rev-vdW-DF2": {"depth_Å": 1.83, "height_over_the_clean_face's_outermost_atoms_Å": -1.99, "nearest_neighbours_Å": {"Mo": [2.27, 2.5, 2.57], "Si": [2.32, 2.49, 2.74]}, "bader_charge_e": -0.79, "largest_move_of_a_film_atom_Å": 1.39, "strain_energy_of_the_film_without_its_guests_on_the_structures_mesh_eV": 5.57, "wavenumbers_cm-1": "217 250 399", "it_and_its_neighbours_Å": "Cl 0.00 0.00 -1.99; Mo -0.05 1.29 -0.12; Si 0.02 1.04 -4.06; Si -1.07 -2.12 -2.73; Mo 2.25 -0.04 -3.08; Mo -2.32 -0.04 -3.09; Si 0.23 -1.28 0.42"}}, "deep": {"formation_energy_eV": {"from": "HCl less ½ H2, in the gas", "rev-vdW-DF2": 7.38, "RPBE": 8.16, "BEEF-vdW": 8.03, "r²SCAN+rVV10": 8.23, "range": "0.85 eV, 11% of their mean size", "signs": "agree"}, "energy_over_that_on_the_face_eV": {"rev-vdW-DF2": 8.9, "RPBE": 9.41, "BEEF-vdW": 9.51, "r²SCAN+rVV10": 9.83, "range": "0.93 eV, 10% of their mean size", "signs": "agree"}, "in_rev-vdW-DF2": {"depth_Å": 3.82, "height_over_the_clean_face's_outermost_atoms_Å": -4.2, "nearest_neighbours_Å": {"Mo": [2.22, 2.25], "Si": [2.22, 2.22, 2.51, 2.68]}, "bader_charge_e": -1.11, "largest_move_of_a_film_atom_Å": 0.72, "strain_energy_of_the_film_without_its_guests_on_the_structures_mesh_eV": 4.7, "wavenumbers_cm-1": "275 351 460", "it_and_its_neighbours_Å": "Cl 0.00 0.00 -4.20; Mo 1.30 -0.36 -2.44; Si 1.29 -0.26 -5.98; Si -1.65 1.26 -3.41; Mo -1.39 -1.54 -5.07; Si 1.12 2.24 -4.30; Si -1.21 -1.45 -2.28"}}}, "barriers": {"rates": "By transition-state theory for one atom, at kT/h over the highest in free energy of the top and the two states, with no tunnelling or count of equivalent paths. Only that atom vibrates, harmonically and as in rev-vdW-DF2, with modes under 50 cm⁻¹ raised to that. At a top it has the two modes across its own motion.", "°C": [200, 300, 400], "from the face to the shallow state": {"route": "PET-MAD's route has 6 saddles, of which DFT tried the highest 1. DFT tried the tops of 2 routes.", "inward": {"barrier_eV": {"rev-vdW-DF2": 8.2, "RPBE": 8.72, "BEEF-vdW": 8.76, "r²SCAN+rVV10": 9.05, "range": "0.85 eV, 10% of their mean size"}, "rev-vdW-DF2_zero_point_change_to_the_top_eV": 0.01, "rev-vdW-DF2_prefactor_at_300_°C_per_s": "5.1e+11", "log10_rate_constant_per_s": {"rev-vdW-DF2": [-75.7, -60.5, -49.8], "RPBE": [-81.3, -65.1, -53.7], "BEEF-vdW": [-81.7, -65.4, -54.0], "r²SCAN+rVV10": [-84.7, -67.9, -56.1], "range": [9.0, 7.4, 6.3]}}, "outward": {"no_single_barrier_or_rate": "On PET-MAD the route passes a minimum 7.2 eV under this state, at a depth of -2.1 Å, from which it has to climb 0.5 eV. If it is that deep, it would hold the atom, and the top's height wouldn't give the time that this way takes.", "top_over_this_state_eV": {"rev-vdW-DF2": 0.08, "RPBE": 0.09, "BEEF-vdW": 0.1, "r²SCAN+rVV10": 0.14, "range": "0.06 eV, 59% of their mean size"}}, "top_in_rev-vdW-DF2": {"depth_Å": 1.85, "height_over_the_clean_face's_outermost_atoms_Å": -2.03, "nearest_neighbours_Å": {"Mo": [2.31, 2.5, 2.54], "Si": [2.35, 2.58, 2.7]}, "bader_charge_e": -0.75, "largest_move_of_a_film_atom_Å": 1.73, "strain_energy_of_the_film_without_its_guests_on_the_structures_mesh_eV": 5.69, "wavenumbers_cm-1": "248 320", "it_and_its_neighbours_Å": "Cl 0.00 0.00 -2.03; Mo -0.04 1.39 -0.18; Si 0.01 1.20 -4.05; Mo 2.26 0.10 -3.08; Mo -2.29 0.13 -3.12; Si -1.43 -2.09 -2.51; Si 0.28 -1.13 0.41"}, "minima_on_its_two_sides_in_rev-vdW-DF2": {"outer": {"is": "with one of the film's atoms moved by over 1.5 Å", "depth_Å": 2.26, "eV_against_the_top_on_the_structures_mesh": -3.07}, "inner": {"is": "shallow", "depth_Å": 1.82, "eV_against_the_top_on_the_structures_mesh": -0.07}}}, "from the shallow state to the deep state": {"route": "PET-MAD's route has 5 saddles, of which DFT tried the highest 1. DFT tried the tops of 3 routes.", "inward": {"no_single_barrier_or_rate": "In rev-vdW-DF2 on the structures' mesh, the route passes a minimum 3.00 eV under this state, at a depth of 2.3 Å, from which it has to climb 4.05 eV. That minimum would hold the atom, and the top's height wouldn't give the time that this way takes.", "top_over_this_state_eV": {"rev-vdW-DF2": 1.09, "RPBE": 1.06, "BEEF-vdW": 1.11, "r²SCAN+rVV10": 1.25, "range": "0.19 eV, 17% of their mean size"}}, "outward": {"no_single_barrier_or_rate": "In rev-vdW-DF2 on the structures' mesh, the route passes a minimum 3.76 eV under this state, at a depth of 2.3 Å, from which it has to climb 3.07 eV. That minimum would hold the atom, and the top's height wouldn't give the time that this way takes.", "top_over_this_state_eV": {"rev-vdW-DF2": 0.31, "RPBE": 0.29, "BEEF-vdW": 0.26, "r²SCAN+rVV10": 0.33, "range": "0.07 eV, 24% of their mean size"}}, "top_in_rev-vdW-DF2": {"depth_Å": 3.56, "height_over_the_clean_face's_outermost_atoms_Å": -4.05, "nearest_neighbours_Å": {"Mo": [2.27, 2.3], "Si": [2.27, 2.43, 2.51, 2.65, 2.66]}, "bader_charge_e": -0.94, "largest_move_of_a_film_atom_Å": 1.25, "strain_energy_of_the_film_without_its_guests_on_the_structures_mesh_eV": 5.0, "wavenumbers_cm-1": "302 387", "it_and_its_neighbours_Å": "Cl 0.00 0.00 -4.05; Mo 1.61 -0.65 -2.59; Si -1.64 1.23 -3.06; Mo -0.91 -1.84 -5.07; Si 1.60 1.81 -4.30; Si 1.58 -0.68 -5.87; Si -0.90 0.56 -6.48; Si -0.81 -1.79 -2.25"}, "minima_on_its_two_sides_in_rev-vdW-DF2": {"outer": {"is": "with one of the film's atoms moved by over 1.5 Å", "depth_Å": 3.1, "eV_against_the_top_on_the_structures_mesh": -4.03}, "inner": {"is": "deep", "depth_Å": 3.83, "eV_against_the_top_on_the_structures_mesh": -0.29}}}}, "doubts": ["Some of these results are doubtful; see the notes after them."], "notes_on_the_results": {"doubts": ["The shallow state has one of the film's atoms 1.4 Å off its site, so its energy includes that rearrangement.", "The shallow state isn't the lowest that was found. A structure with one of the film's atoms moved by over 1.5 Å lies 3.57 eV lower, in rev-vdW-DF2 on the structures' mesh, and such structures weren't sought for themselves.", "The deep state isn't the lowest that was found. A structure with one of the film's atoms moved by over 1.5 Å lies 3.76 eV lower, in rev-vdW-DF2 on the structures' mesh, and such structures weren't sought for themselves.", "The top before the shallow state may be too high, as another route couldn't be settled in DFT. The search hadn't ended after 170 DFT calculations.", "The top before the shallow state is mainly a motion of other atoms than the one that goes in, so its prefactors are rough."]}, "run_times": ["rev-vdW-DF2 single points on a crystal at several volumes in VASP (3 atoms): 444 s on 16 vCPUs (AMD EPYC).", "RPBE single points on a crystal at several volumes in VASP (3 atoms): 72 s on 16 vCPUs (AMD EPYC).", "BEEF-vdW single points on a crystal at several volumes in VASP (3 atoms): 454 s on 16 vCPUs (AMD EPYC).", "r²SCAN+rVV10 single points on a crystal at several volumes in VASP (3 atoms): 568 s on 16 vCPUs (AMD EPYC).", "a search with the learned potential PET-MAD, 6 runs (68 to 69 atoms): 30 to 5,954 s each on 16 vCPUs (AMD EPYC, Intel Xeon).", "rev-vdW-DF2 relaxation of a slab in VASP, with the learned potential PET-MAD choosing the steps, 16 runs (68 to 69 atoms): 341 to 3,114 s each on 16 vCPUs (AMD EPYC, Intel Xeon).", "rev-vdW-DF2 single point on a slab in VASP, with Bader's charges by critic2, 6 runs (68 to 69 atoms): 519 to 1,062 s each on 16 vCPUs (AMD EPYC).", "RPBE, BEEF-vdW and r²SCAN+rVV10 single points on a slab in VASP, 6 runs (68 to 69 atoms): 2,379 to 4,406 s each on 16 vCPUs (AMD EPYC, Intel Xeon).", "rev-vdW-DF2 test for spin in VASP (68 atoms): 1,069 s on 16 vCPUs (AMD EPYC).", "rev-vdW-DF2 test for spin, force constants of a guest, and single point without it in VASP, 5 runs (69 atoms): 1,649 to 2,857 s each on 16 vCPUs (AMD EPYC, Intel Xeon).", "rev-vdW-DF2 search for a saddle in VASP, with the learned potential PET-MAD choosing the steps, 11 runs (69 atoms): 1,070 to 2,334 s each on 16 vCPUs (AMD EPYC, Intel Xeon).", "rev-vdW-DF2 relaxations from a saddle's two sides in VASP, with the learned potential PET-MAD choosing the steps, 5 runs (69 atoms): 1,874 to 2,831 s each on 16 vCPUs (AMD EPYC, Intel Xeon).", "rev-vdW-DF2 band between two minima in VASP, with the learned potential PET-MAD choosing the steps, 3 runs (69 atoms): 4,414 to 15,048 s each on 32 vCPUs (AMD EPYC, Intel Xeon).", "rev-vdW-DF2 relaxation of a molecule, and its single points in four functionals, in VASP, 2 runs (2 atoms): 132 to 182 s each on 16 vCPUs (AMD EPYC)."]}